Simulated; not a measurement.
{"formula": "C10H16O5", "space_group": "P-1", "property": "refractive index and optical absorption", "method": {"name": "r²SCAN+rVV10 by independent particles, moved to HSE06's gap, without excitons, local fields, phonons or spin–orbit coupling", "program": "dft", "known_error": "In our tests on three crystals of molecules or rare-gas atoms the refractive index was 6 to 9% too high, partly because their relaxed cells are denser than the measured ones."}, "notes": ["The onsets rest on HSE06's gap, which is too narrow in such crystals, and leave out excitons, which lower a real edge and so take back much of that error, or reverse it. In our two tests, that gap lay 0.3 and 0.4 eV above the measured edge of absorption.", "Coordinates of k are in the reciprocal axes of the conventional cell.", "The remaining notes are on the crystal's structure and ground state.", "In a crystal of molecules, the gap in r²SCAN+rVV10 was typically 35 to 45% narrower than by G₀W₀ in our tests."], "structure": {"cell": {"a": 6.245, "b": 6.399, "c": 13.887, "alpha": 86.62, "beta": 89.63, "gamma": 64.22}, "sites": [["C", "2i", 0.0119, 0.4875, 0.3338], ["C", "2i", 0.0453, 0.2581, 0.6559], ["C", "2i", 0.1587, 0.7639, 0.3956], ["C", "2i", 0.1563, 0.0504, 0.911], ["C", "2i", 0.1612, 0.5392, 0.735], ["C", "2i", 0.1618, 0.4134, 0.8319], ["C", "2i", 0.2236, 0.1528, 0.821], ["C", "2i", 0.2622, 0.1391, 0.5926], ["C", "2i", 0.3219, 0.4368, 0.9065], ["C", "2i", 0.485, 0.0089, 0.7987], ["H", "2i", -0.0129, 0.5949, 0.5952], ["H", "2i", -0.029, 0.1565, 0.9277], ["H", "2i", -0.0165, 0.4908, 0.862], ["H", "2i", 0.1208, 0.9467, 0.3989], ["H", "2i", 0.1106, 0.723, 0.7444], ["H", "2i", 0.1925, 0.4038, 0.3064], ["H", "2i", 0.1884, 0.681, 0.4684], ["H", "2i", 0.1787, 0.8759, 0.8983], ["H", "2i", 0.2671, 0.0414, 0.9729], ["H", "2i", 0.3199, 0.6759, 0.3549], ["H", "2i", 0.3393, 0.4694, 0.7052], ["H", "2i", 0.4025, 1.0034, 0.1392], ["H", "2i", 0.4125, 0.4977, 0.0731], ["H", "2i", 0.4749, 0.8504, 0.5458], ["H", "2i", 0.4544, 0.9178, 0.2626], ["H", "2i", 0.4883, 0.1659, 0.2161], ["O", "2i", 0.0694, 0.137, 0.7475], ["O", "2i", 0.2838, 0.4288, 0.9935], ["O", "2i", 0.3342, 0.2516, 0.5377], ["O", "2i", 0.35, 0.9117, 0.5965], ["O", "2i", 0.503, 0.4681, 0.8721]], "relaxed_in": "r²SCAN+rVV10", "starting_structure": "a measured one from the Crystallography Open Database"}, "values": {"refractive_index_at_long_wavelengths": 1.59, "electronic_permittivity": 2.52, "refractive_index_at_589_nm": 1.6, "refractive_index_at_589_nm_by_polarisation": {"at 58° from a": 1.57, "at 43° from b": 1.6, "at 39° from c": 1.64}, "birefringence_at_long_wavelengths": 0.069, "birefringence_at_589_nm": 0.072, "abbe_number": 66, "onset_of_direct_absorption_at_1_per_μm_eV": 6.0, "onset_above_band_gap_eV": 0.18, "onset_of_direct_absorption_at_10_per_μm_eV": 7.98, "direct_absorption_at_589_nm_per_μm": 0, "efficiency_of_an_ideal_solar_cell_0.5_μm_thick_by_direct_absorption_percent": 0.0}, "ground_state": {"method": "r²SCAN+rVV10", "program": "dft", "energy_above_hull_meV_per_atom": 127, "magnetic_order": "none"}, "notes_on_the_results": {"notes": ["Every transition is moved up by 1.29 eV, which makes the least direct gap 5.88 eV, as in HSE06. The band gap in HSE06 is 5.81 eV, and without phonons nothing is absorbed between the two.", "The transition across r²SCAN+rVV10's least direct gap, at the zone-boundary point k = (0, 0.5, 0.5), is forbidden or nearly so: its Kane energy 2|p|²/m is under 0.01 eV. The first transition at that point whose mean Kane energy is 1 eV or more lies 2.07 eV higher.", "Some polarisation reaches 1 per μm at 5.97 eV, and at 6.97 eV all of them do, a spread of 1.00 eV. The first polarisation lies at 42° from b and the last at 46° from a, 81° apart.", "Up to 13 eV, the mean ε₂, smoothed by 0.1 eV, has peaks of 0.29 at 7.1 eV and 2.5 at 8.2 eV.", "The remaining notes are on the crystal's structure and ground state.", "Its volume ends 5% smaller than in the measured structure from which it began. The calculation leaves out thermal and zero-point expansion."]}, "run_times": {"this_property": ["HSE06 single point with band energies (62 atoms, 12 k-points, bands at 6 k-points): 37 s on 16 vCPUs (Intel Xeon).", "r²SCAN+rVV10 single point with independent-particle optics (62 atoms, 40 k-points, 20-point k-mesh for the optics, 219 bands, k·p interpolation between the k-points): 53 s on 16 vCPUs (Intel Xeon).", "r²SCAN+rVV10 single point with independent-particle optics (62 atoms, 40 k-points, 1 k-point for the optics, 94 empty bands): 24 s on 16 vCPUs (Intel Xeon).", "Together these used 30 vCPU-minutes."]}}